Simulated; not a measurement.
{"formula": "AlTi3S6", "space_group": "P-1", "property": "Bader charges", "method": {"name": "r²SCAN, with Bader's analysis of the density", "program": "our DFT code", "known_error": "In our tests on over 100 crystals, our DFT code's and VASP's mean charges of an element differed by 0.01 e in the median, and by about 0.3 e at most, in perchlorates, where our DFT code's match a calculation with all the electrons."}, "notes": ["A Bader charge is not an oxidation state: in a salt it's usually smaller, and in an alloy it also counts how the atoms share the space.", "Our own script averages the atoms' charges, and gives any maximum of the density on a bond between two like atoms of a non-metal or metalloid to those atoms.", "The remaining notes are on the crystal's structure and ground state.", "r²SCAN can choose the wrong magnetic order, or give one to a crystal that really has none."], "caution": "The crystal's structure or ground state is in some doubt; see the notes after the results.", "values": {"mean_charges_e": {"Al": 2.37, "Ti": 1.71, "S": -1.25}, "mean_basin_volumes_Å3": {"Al": 4.6, "Ti": 9.4, "S": 24.4}}, "structure": {"cell": {"a": 5.957, "b": 5.991, "c": 6.685, "alpha": 64.65, "beta": 63.93, "gamma": 60.26}, "sites": [["Al", "1a", 0, 0, 0], ["Ti", "1h", 0.5, 0.5, 0.5], ["Ti", "2i", 0.1605, 0.1999, 0.4788], ["S", "2i", 0.0868, 0.4041, 0.7608], ["S", "2i", 0.2394, 0.9102, 0.2551], ["S", "2i", 0.4044, 0.7637, 0.7474]], "relaxed_in": "r²SCAN", "starting_structure": "a calculated one from the Alexandria database"}, "ground_state": {"method": "r²SCAN", "program": "our DFT code", "energy_above_hull_meV_per_atom": 59, "magnetic_order": "antiferromagnetic"}, "notes_on_the_results": {"notes": ["The remaining notes are on the crystal's structure and ground state.", "The crystal's relaxation began in space group R-3 with 10 atoms in the primitive cell, and didn't keep that symmetry.", "Against the structure on which the magnetic orders were first compared, the lowest one's relaxation strains the crystal by up to 1.7% and shifts atoms by up to 0.14 Å.", "Calculated moments can open a gap as narrow as this crystal's in one that is really a metal, as r²SCAN's do in TaSe₂, though a real gap may also be wider."]}, "run_times": {"this_property": ["Our DFT code, r²SCAN single point with Bader charges (20 atoms, 392 k-points, spin-polarised): 3.9 min on 16 vCPUs (Intel Xeon)."]}}